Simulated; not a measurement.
{"formula": "YFeBN", "space_group": "P4/nmm", "property": "Bader charges", "method": {"name": "r²SCAN, with Bader's analysis of the density", "program": "our DFT code", "known_error": "In our tests on over 100 crystals, our DFT code's and VASP's mean charges of an element differed by 0.01 e in the median, and by about 0.3 e at most, in perchlorates, where our DFT code's match a calculation with all the electrons."}, "notes": ["A Bader charge is not an oxidation state: in a salt it's usually smaller, and in an alloy it also counts how the atoms share the space.", "Our own script averages the atoms' charges, and gives any maximum of the density on a bond between two like atoms of a non-metal or metalloid to those atoms.", "Electrons between the atoms, as in an electride, count as an atom's unless the density has a maximum there.", "The remaining notes are on the crystal's structure and ground state.", "r²SCAN can give a metal moments that are too large, or that the real one lacks, and can choose the wrong order."], "values": {"mean_charges_e": {"Y": 1.93, "Fe": 0.07, "B": 0.14, "N": -2.14}, "mean_basin_volumes_Å3": {"Y": 12.6, "Fe": 11.9, "B": 7.8, "N": 14.0}}, "structure": {"origin_choice": 2, "cell": {"a": 3.445, "c": 7.796}, "sites": [["Y", "2c", 0.25, 0.25, 0.334], ["Fe", "2a", 0.75, 0.25, 0], ["B", "2c", 0.25, 0.25, 0.8277], ["N", "2c", 0.25, 0.25, 0.6396]], "relaxed_in": "r²SCAN", "starting_structure": "a calculated one from the Alexandria database"}, "ground_state": {"method": "r²SCAN", "program": "our DFT code", "energy_above_hull_meV_per_atom": 41, "magnetic_order": "antiferromagnetic"}, "run_times": {"this_property": ["Our DFT code, r²SCAN single point with Bader charges (16 atoms, 484 k-points, spin-polarised): 19 s on 16 vCPUs (AMD EPYC)."]}}